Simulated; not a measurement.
{"formula": "BiOCl", "space_group": "P4/nmm", "property": "the optical frequencies, with the atoms that move in each", "method": {"name": "lattice dynamics at Γ, starting from the crystal as relaxed in rVV10", "program": "VASP 6.6.1", "run_in": "rVV10", "as_run": ["VASP calculated the vibrations at Γ from displacements in rVV10, for the relaxed crystal."], "in_general": "The harmonic frequencies at the zone centre of the primitive cell are calculated in the ground state's own method and magnetic order, for a metal or an insulator. They leave out the longitudinal shift, anharmonicity and the rest of the zone, so they can't show that a crystal is stable. Against 15 or more crystals' measurements, r²SCAN's and HSE06's highest frequency was typically 2 or 3% off, more if soft. Our DFT code gives the force constants, or VASP the forces on displaced atoms, from which our own scripts take them. The scripts impose the crystal's symmetry and the acoustic sum rule, and find the modes."}, "notes": ["VASP calculated the vibrations at Γ from displacements in rVV10, for the relaxed crystal."], "structure": {"origin_choice": 2, "cell": {"a": 3.958, "c": 7.402}, "sites": [["Bi", "2c", 0.25, 0.25, 0.1731], ["O", "2a", 0.75, 0.25, 0], ["Cl", "2c", 0.25, 0.25, 0.6442]], "relaxed_in": "rVV10", "starting_structure": "a measured one from the Crystallography Open Database"}, "values": {"lowest_optical_vibration_at_Γ_in_cm⁻¹": 68, "highest_vibration_at_Γ_without_the_longitudinal_shift_in_cm⁻¹": 449}, "notes_on_the_results": {"notes": ["Optical vibrations at Γ in cm⁻¹, each with the element that has the largest share of its kinetic energy: 68 (×2, 100% Bi), 84 (×2, 80% Cl), 127 (84% Cl), 142 (83% Bi), 145 (×2, 100% Cl), 193 (83% Cl), 274 (×2, 91% O), 373 (100% O), 426 (×2, 100% O), 449 (93% O). In a polar crystal these are the transverse frequencies.", "Each element's frequency in cm⁻¹, if one of its atoms moved in every primitive cell, all in step, with the other atoms held, as a root mean square over sites and directions: Bi 91, O 371 and Cl 139. That leaves out the forces between an atom and its own copies, the nearest 4.0 Å away, so an atom that moved alone could be far faster. The root mean square of all the frequencies at Γ, with the three acoustic ones as zero, is 235 cm⁻¹."]}, "run_times": {"this_calculation": ["VASP, rVV10 forces in one displaced cell for Γ phonons, 8 runs (6 atoms, 128 k-points): 58 to 96 s each on 16 vCPUs, summing to 10 min."]}}